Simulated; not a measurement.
{"formula": "Sr4CaMg", "space_group": "C2/c", "property": "electric field gradients and quadrupole couplings", "method": {"name": "r²SCAN", "program": "dft", "known_error": "In our tests on 74 crystals, none a known magnet or with a U, 83 quadrupole couplings lay typically 10% from the measured ones, but small ones can be far off, and in four salts with nearly degenerate d orbitals Fe's Mössbauer splittings were mostly 1.6 to 3 times too large."}, "notes": ["The gradients are those of the magnetic state, whose order, uneven filling of the orbitals or slight distortion can give a site a gradient or an asymmetry that the structure's symmetry forbids."], "caution": "Some of these results are doubtful; see the notes after them.", "values": {"sites": null}, "structure": {"cell": {"a": 10.934, "b": 16.41, "c": 7.084, "beta": 108.93}, "sites": [["Sr", "8f", 0.1098, 0.1787, 0.0585], ["Sr", "8f", 0.2168, 0.4122, 0.3623], ["Ca", "4e", 0, 0.6105, 0.25], ["Mg", "4e", 0, 1, 0.25]], "relaxed_in": "r²SCAN", "starting_structure": "a calculated one from the Alexandria database"}, "ground_state": {"method": "r²SCAN", "program": "dft", "energy_above_hull_meV_per_atom": 79, "magnetic_order": "ferromagnetic", "kind_of_order_is_decided_in_this_method": false}, "notes_on_the_results": {"notes": ["The gradients are for atoms at rest. Vzz is the tensor's principal value of largest size, in 10²¹ V/m², and η its asymmetry. C_Q is the size of eQVzz/h, for ²⁵Mg, which has spin 5/2 and Q = +199 mb (Stone, IAEA, INDC(NDS)-0833, 2021). A site's number counts its element's sites in the structure's order. None is given as a value, since a gradient at Mg didn't settle.", "The gradient at Mg didn't settle, since its Vzz of about −0.50 changes by 0.29 on a coarser mesh of k-points.", "Vzz at other sites: Sr1 −2.37, Sr2 +2.03, Ca +0.39 (with η = 0.94, so of unsure sign). Vzz at Sr2 and Ca is unsure, since it changes much with the k-points.", "At another element's site that isn't called unsure, a coarser mesh of k-points may change the gradient by up to a quarter, or by 0.04 × 10²¹ V/m² where it is small.", "The remaining notes are on the crystal's structure and ground state.", "Another structure of this formula, one from Alexandria in space group P4/mmm, lies 44 meV per atom below the crystal.", "The magnetic order is undecided, since no order with opposed spins was tried. DFT often gives a metal weak moments that the real one lacks, so this one's may not be real."]}, "run_times": {"this_property": ["r²SCAN single point with electric field gradients, 2 runs (12 atoms, spin-polarised): 5.9 min (175 k-points) and 2.3 h (324 k-points) on 16 vCPUs (Intel Xeon)."]}}